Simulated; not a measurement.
{"formula": "KTaO3", "space_group": "Pm-3m", "property": "infrared spectrum", "method": {"name": "r²SCAN, from the harmonic vibrations at Γ and the Born charges", "program": "dft", "known_error": "In our tests of r²SCAN on 200 measured infrared and Raman lines of 41 crystals, half of the frequencies were within 1.6% and nine in ten within 7%, soft ones worst, but no intensity was compared with a measurement."}, "notes": ["By symmetry, the optical modes are 3T1u, seen in infrared spectra alone; and T2u, seen in neither.", "Only a few kinds of bond are examined in naming a mode's motion, so it may also stretch others.", "The lines are at their harmonic, transverse frequencies, and a negative one is imaginary. Stability away from Γ wasn't calculated. Intensities are areas, averaged over directions and for a mole of the formula as it's written. A relative one has the largest as 100, and is null where symmetry forbids the line. Only the main shares of the kinetic energy are given.", "The values leave out spin–orbit coupling.", "The remaining notes are on the crystal's structure and ground state.", "The gap in r²SCAN is typically 20 to 30% too narrow, by our tests.", "With spin–orbit coupling a gap in r²SCAN is usually too narrow, so it needn't be nearer the real one than the gap without."], "caution": "Some of these results are doubtful; see the notes after them.", "structure": {"cell": {"a": 3.99}, "sites": [["K", "1a", 0, 0, 0], ["Ta", "1b", 0.5, 0.5, 0.5], ["O", "3c", 0, 0.5, 0.5]], "relaxed_in": "r²SCAN", "starting_structure": "a measured one from the Crystallography Open Database"}, "values": {"infrared_active_lines": 3, "strongest_line_cm-1": null, "its_intensity_km_per_mol": null, "total_intensity_km_per_mol": 9742, "highest_polar_longitudinal_frequency_cm-1": 798, "lines": [{"frequency_cm-1": -20, "symmetry": "T1u", "relative_intensity": 100, "raman_active": false, "kinetic_energy": "O 70%, Ta 27%", "motion": "stretches Ta–O"}, {"frequency_cm-1": 191, "symmetry": "T1u", "relative_intensity": 11, "raman_active": false, "kinetic_energy": "K 82%"}, {"frequency_cm-1": 272, "symmetry": "T2u", "relative_intensity": null, "raman_active": false, "kinetic_energy": "O 100%"}, {"frequency_cm-1": 531, "symmetry": "T1u", "relative_intensity": 40, "raman_active": false, "kinetic_energy": "O 100%", "motion": "stretches Ta–O"}]}, "measured": ["The measured highest Raman-active phonon that isn't an LO mode is 546 cm⁻¹, at room temperature, by hyper-Raman scattering, on a single crystal (quoted by Glinšek et al., Journal of Applied Physics, 2012).", "A measured frequency includes anharmonicity, which a harmonic one leaves out, and a mode that the measurement doesn't see can lie higher."], "ground_state": {"method": "r²SCAN", "program": "dft", "energy_above_hull_meV_per_atom": 0, "magnetic_order": "none"}, "notes_on_the_results": {"notes": ["The mode at 20i cm⁻¹ would give the strongest line if its frequency were real.", "The Born charges, as means over directions and each element's atoms, are 1.13 for K, 8.56 for Ta and −3.23 for O. A line's dipole needn't follow from the mean Born charges, since their principal values run from −6.39 to −1.65 for O.", "The lowest vibration at Γ, at 20i cm⁻¹, is too near zero to tell whether the crystal would distort.", "The remaining notes are on the crystal's structure and ground state.", "Learned potentials relaxed some other structures of this formula and put them higher, and DFT didn't calculate them, so one may still be lower."]}, "run_times": {"this_property": ["r²SCAN DFPT Γ-point phonons, permittivity and Born charges with their ground state (5 atoms, 128 k-points, further k-points of its own for the field's response): 32 s on 4 vCPUs (Intel Xeon Platinum 8259CL).", "r²SCAN DFPT Γ-point phonons with their ground state (5 atoms, 9×9×9 k-mesh): 52 s on 4 vCPUs (AMD EPYC 7R43).", "Together these used 5.6 vCPU-minutes."]}}